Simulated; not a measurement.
{"formula": "Ca4Bi2S", "space_group": "I4/mmm", "property": "Bader charges", "method": {"name": "r²SCAN+rVV10, with Bader's analysis of the density", "program": "our DFT code", "known_error": "In our tests on over 100 crystals, our DFT code's and VASP's mean charges of an element differed by 0.01 e in the median, and by about 0.3 e at most, in perchlorates, where our DFT code's match a calculation with all the electrons."}, "notes": ["Sites are numbered by element in the order of the structure's list, and are given only where an element's atoms differ by 0.05 e or more.", "A Bader charge is not an oxidation state: in a salt it's usually smaller, and in an alloy it also counts how the atoms share the space.", "Our own script averages the atoms' charges, and gives any maximum of the density on a bond between two like atoms of a non-metal or metalloid to those atoms.", "The values leave out spin–orbit coupling.", "The remaining notes are on the crystal's structure and ground state.", "Without spin–orbit coupling, the gap in r²SCAN+rVV10 of a compound of Pb, Bi or Po can be far wider than the real one, as it is in PbTe and Bi₂Te₃.", "With spin–orbit coupling a gap in r²SCAN+rVV10 is usually too narrow, so it needn't be nearer the real one than the gap without."], "structure": {"cell": {"a": 5.158, "c": 16.566}, "sites": [["Ca", "4c", 0, 0.5, 0], ["Ca", "4e", 0, 0, 0.1738], ["Bi", "4e", 0, 0, 0.3641], ["S", "2a", 0, 0, 0]], "relaxed_in": "r²SCAN+rVV10", "starting_structure": "a calculated one from the Alexandria database"}, "values": {"mean_charges_e": {"Ca": 1.42, "Bi": -2.04, "S": -1.6}, "charges_of_unlike_sites_e": {"Ca1": 1.39, "Ca2": 1.45}, "mean_basin_volumes_Å3": {"Ca": 15.9, "Bi": 63.9, "S": 28.9}}, "ground_state": {"method": "r²SCAN+rVV10", "program": "our DFT code", "energy_above_hull_meV_per_atom": 64, "magnetic_order": "none"}, "run_times": {"this_property": ["Our DFT code, r²SCAN+rVV10 single point with Bader charges (7 atoms, 200 k-points): 17 s on 4 vCPUs (AMD EPYC)."]}}